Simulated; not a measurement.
{"formula": "C12I4F6", "space_group": "P2_12_12", "property": "Bader charges", "method": {"name": "r²SCAN+rVV10, with Bader's analysis of the density", "program": "our DFT code", "known_error": "In our tests on over 100 crystals, our DFT code's and VASP's mean charges of an element differed by 0.01 e in the median, and by about 0.3 e at most, in perchlorates, where our DFT code's match a calculation with all the electrons."}, "notes": ["Sites are numbered by element in the order of the structure's list, and are given only where an element's atoms differ by 0.05 e or more.", "A Bader charge is not an oxidation state: in a salt it's usually smaller, and in an alloy it also counts how the atoms share the space.", "Our own script averages the atoms' charges, and gives any maximum of the density on a bond between two like atoms of a non-metal or metalloid to those atoms.", "The values leave out spin–orbit coupling.", "The remaining notes are on the crystal's structure and ground state.", "In a crystal of molecules, the gap in r²SCAN+rVV10 was typically 35 to 45% narrower than by G₀W₀ in our tests."], "values": {"mean_charges_e": {"C": 0.26, "I": 0.25, "F": -0.69}, "charges_of_unlike_sites_e": {"C1": -0.16, "C2": 0.09, "C3": 0.6, "C4": 0.59, "C5": 0.6, "C6": -0.15}, "mean_basin_volumes_Å3": {"C": 9.5, "I": 44.7, "F": 15.2}}, "structure": {"cell": {"a": 8.039, "b": 23.036, "c": 4.251}, "sites": [["C", "4c", 0.0163, 0.1328, 0.2772], ["C", "4c", 0.0289, 0.9696, 0.1512], ["C", "4c", 0.0672, 0.0752, 0.2768], ["C", "4c", 0.1358, 0.8543, 0.1396], ["C", "4c", 0.1822, 0.9537, 0.0229], ["C", "4c", 0.2378, 0.8966, 0.0107], ["I", "4c", 0.0358, 0.3748, 0.1934], ["I", "4c", 0.1579, 0.198, 0.4808], ["F", "4c", 0.1855, 0.7991, 0.1309], ["F", "4c", 0.2126, 0.0618, 0.4073], ["F", "4c", 0.2222, 0.495, 0.0988]], "relaxed_in": "r²SCAN+rVV10", "starting_structure": "a measured one from the Crystallography Open Database"}, "ground_state": {"method": "r²SCAN+rVV10", "program": "our DFT code", "energy_above_hull_meV_per_atom": 333, "magnetic_order": "none"}, "notes_on_the_results": {"notes": ["The basins leave out 2% of the cell, where the density is under 0.001 electrons per bohr³."]}, "run_times": {"this_property": ["Our DFT code, r²SCAN+rVV10 single point with Bader charges (44 atoms, 56 k-points): 69 s on 16 vCPUs (Intel Xeon)."]}}